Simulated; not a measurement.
{"formula": "Pd12Ga3Sb", "space_group": "P4/mmm", "property": "relaxed structure and formation energy", "method": {"name": "r²SCAN", "program": "dft", "known_error": "On alloys and other crystals with few anions or none in our tests, it missed measured formation enthalpies by 0.05 eV per atom and volumes by 1.5% on average. Its competing phases and elements may have used any of our builds. Put on one zero, their energies agreed within 0.13 meV per atom in nine of ten, but about one magnetic run in fifty ended in another state."}, "notes": ["A learned potential took the relaxation's first steps, and DFT finished it. No distortion of lower symmetry was looked for, except any that an order of spins or orbitals brings, so the crystal may be unstable against one.", "The values with spin–orbit coupling rest on a further run, with no atom moved. All the others leave it out.", "The hull is built from a list of measured and predicted phases of these elements, in the same method. Most of those were relaxed by a learned potential and then loosely by DFT, which in a few left the potential's cell as it was.", "In our tests the cohesive energies of 22 transition metals missed by 0.4 eV per atom on average, and a compound carries its elements' errors in proportion.", "The states at the Fermi level are averaged over about 0.1 eV.", "A label such as Pd1 counts that element's sites, in the structure's order.", "The formation energy is relative to fcc Pd (ferromagnetic in r²SCAN, unlike the real metal; the moments lower that metal by about 10 meV per Pd atom), α-Ga and rhombohedral Sb.", "Our list of phases has no other structure of this formula, so none was compared."], "values": {"formation_energy_eV_per_atom": -0.44, "energy_above_hull_meV_per_atom": 50, "cohesive_energy_eV_per_atom": 4.21, "band_gap_eV": 0.0, "states_at_fermi_level_per_eV_per_atom": 0.69, "unenhanced_sommerfeld_coefficient_mJ_per_K2_per_mol_of_atoms": 1.62, "density_g_per_cm3": 11.09, "volume_Å3_per_atom": 15.04, "magnetic_order": "none", "formation_energy_with_spin_orbit_eV_per_atom": -0.437, "band_gap_with_spin_orbit_eV": 0.0, "states_at_fermi_level_with_spin_orbit_per_eV_per_atom": 0.68, "dimensions_of_bonding": 3, "is_polar": false, "nearest_neighbours_Å": {"Pd–Ga": 2.71, "Pd–Pd": 2.74, "Pd–Sb": 2.78}, "neighbours": {"Pd1 and Pd3": "8 Pd at 2.74 to 2.75 Å and 4 Ga at 2.78 Å [cuboctahedron]", "Pd2": "4 Sb at 2.78 Å and 8 Pd at 2.84 Å [cuboctahedron]", "Pd4": "4 Ga (2 at 2.71 and 2 at 2.74 Å) and 8 Pd (2 at 2.74, 2 at 2.75 and 4 at 2.78 Å) [cuboctahedron]", "Pd5": "8 Pd (2 at 2.74, 4 at 2.78 and 2 at 2.84 Å), 2 Ga at 2.78 Å and 2 Sb at 2.84 Å [cuboctahedron]", "Ga1 and Ga2": "12 Pd at 2.71 to 2.78 Å [cuboctahedron]", "Sb": "12 Pd (4 at 2.78 and 8 at 2.84 Å) [cuboctahedron]"}, "shortest_distances_of_other_pairs_Å": {"Ga–Ga": 3.77, "Sb–Sb": 3.93}, "lowest_mixture_of_other_formulas": [{"formula": "Pd13Ga5", "space_group": "C2/m", "share_of_atoms": 0.675, "formation_energy_eV_per_atom": -0.558, "structure_is_from": "the Materials Project"}, {"formula": "Pd5Sb", "space_group": "C2/m", "share_of_atoms": 0.235, "formation_energy_eV_per_atom": -0.315, "structure_is_by_analogy": true}, {"formula": "Pd20Sb7", "space_group": "R-3", "share_of_atoms": 0.09, "formation_energy_eV_per_atom": -0.439, "structure_is_from": "the Materials Project"}], "energy_above_that_mixture_meV_per_atom": 50}, "structure": {"cell": {"a": 3.931, "c": 15.576}, "sites": [["Pd", "1a", 0, 0, 0], ["Pd", "1b", 0, 0, 0.5], ["Pd", "2g", 0, 0, 0.246], ["Pd", "4i", 0, 0.5, 0.1224], ["Pd", "4i", 0, 0.5, 0.3685], ["Ga", "1c", 0.5, 0.5, 0], ["Ga", "2h", 0.5, 0.5, 0.2419], ["Sb", "1d", 0.5, 0.5, 0.5]], "relaxed_in": "r²SCAN", "before_relaxation": {"source": "a calculated one from the Alexandria database", "space_group": "P4/mmm", "cell": {"a": 3.963, "c": 15.772}, "sites": [["Pd", "1a", 0, 0, 0], ["Pd", "1b", 0, 0, 0.5], ["Pd", "2g", 0, 0, 0.2467], ["Pd", "4i", 0, 0.5, 0.1226], ["Pd", "4i", 0, 0.5, 0.3693], ["Ga", "1c", 0.5, 0.5, 0], ["Ga", "2h", 0.5, 0.5, 0.2419], ["Sb", "1d", 0.5, 0.5, 0.5]]}}, "notes_on_the_results": {"notes": ["No lower state came from starting with parallel or opposed spins."]}, "run_times": {"relaxation_and_ground_state": ["The learned potential PET-MAD, first guess at the structure, which DFT may not use (16 atoms): 22 s on 4 vCPUs (Intel Xeon).", "r²SCAN single point, 2 runs (16 atoms): 11 s (32 k-points, spin-polarised) and 13 s (243 k-points, light settings) on 4 vCPUs (AMD EPYC).", "r²SCAN single point, 10 runs (16 atoms): from 6 s (243 k-points, spin-polarised, light settings) to 30 s (864 k-points) on 16 vCPUs, summing to 2.3 min.", "r²SCAN relaxation (16 atoms, 196 k-points, 4 steps): 20 s on 16 vCPUs (Intel Xeon).", "r²SCAN single point with band energies (16 atoms, 196 k-points, bands at 111 k-points): 15 s on 16 vCPUs (Intel Xeon).", "r²SCAN single point with density of states (16 atoms, 98 k-points, 784-point k-mesh for the density of states): 20 s on 16 vCPUs (Intel Xeon).", "r²SCAN+SOC single point with density of states (16 atoms, 98 k-points, 784-point k-mesh for the density of states): 36 s on 16 vCPUs (AMD EPYC).", "Together these used 64 vCPU-minutes."]}}